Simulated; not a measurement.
{"formula": "RaAuF6", "space_group": "P-1", "property": "Mössbauer parameters", "of": {"nucleus": "197Au"}, "method": {"name": "r²SCAN", "program": "dft", "known_error": "Those of linear gold(I) were 11 to 38% too small, and those of square-planar gold(III) up to 1.9 mm/s off, most of all where the measured one is near zero. These runs use the DFT code's usual PAW data, as the ground state did."}, "notes": ["The hyperfine field rests on the calculated magnetic order, leaves out its orbital and dipolar parts, which can be as large, and isn't given as a value. It has hardly been tested at this nucleus, and may be several times off.", "Spin–orbit coupling is left out, which can move the gradients at and beside Au. In our tests it moved some heavy elements' by next to nothing, and Bi's in Bi₂Se₃ by over half.", "The gradients are those of the magnetic state, whose order, uneven filling of the orbitals or slight distortion can give a site a gradient or an asymmetry that the structure's symmetry forbids.", "The remaining notes are on the crystal's structure and ground state.", "Nearly all the compounds of Ra from which the hull is built are copies of like elements' compounds, so a missing competing phase is likelier than usual.", "r²SCAN can choose the wrong magnetic order, or give one to a crystal that really has none."], "caution": "The crystal's structure or ground state is in some doubt; see the notes after the results.", "values": {"sites": {"Au": {"isomer_shift_mm_per_s": null, "quadrupole_splitting_mm_per_s": -2.71, "Vzz_1e21_V_per_m2": -25.5, "asymmetry": 0.09, "Vzz_axis": "towards a neighbouring F", "contact_hyperfine_field_T": null}}}, "structure": {"cell": {"a": 4.786, "b": 5.107, "c": 5.212, "alpha": 95.82, "beta": 98.1, "gamma": 98.21}, "sites": [["Ra", "1a", 0, 0, 0], ["Au", "1h", 0.5, 0.5, 0.5], ["F", "2i", 0.1621, 0.5623, 0.2762], ["F", "2i", 0.2739, 0.1708, 0.5595], ["F", "2i", 0.4327, 0.7397, 0.8444]], "relaxed_in": "r²SCAN", "starting_structure": "a guess, made by putting other elements into another crystal's structure, with its cell estimated from like compounds, by learned potentials and a fit to DFT's volumes"}, "ground_state": {"method": "r²SCAN", "program": "dft", "energy_above_hull_meV_per_atom": 0, "magnetic_order": "antiferromagnetic"}, "notes_on_the_results": {"notes": ["The parameters are for atoms at rest. Velocities are for the γ ray of 77.3 keV. The splitting has the sign of eQVzz, for the ground level's tabulated quadrupole moment Q of +547 mb (Stone, IAEA, INDC(NDS)-0833, 2021).", "At Au the isomer shift comes out as −1.35 mm/s.", "At Au the calculation gives a contact hyperfine field of size 40.6 T.", "By Löwdin's projections in the DFT code, Au's d orbitals hold 8.54 electrons, and dxy + dx²−y² − (dxz + dyz)/2 − dz² is −0.48, with z along the axis of Vzz. These counts move charge from anions to cations, so they compare only between sites with like neighbours, and to about 0.03 electron. A positive imbalance makes Vzz more positive, but uneven p orbitals, which aren't counted, often outweigh it.", "The isomer shift is against a source in Pt, from the density at the nucleus by a straight line that is fitted to the measured shifts of 12 sites. It misses those by nearly a fifth of their range, so the shift isn't given as a value.", "The remaining notes are on the crystal's structure and ground state.", "Without a U, the gap in r²SCAN of a compound with moments on an open d shell can be several times too narrow."]}, "run_times": {"this_property": ["r²SCAN single point with electric field gradients (16 atoms, 168 k-points, spin-polarised): 26 s on 16 vCPUs (Intel Xeon).", "r²SCAN single point (16 atoms, 168 k-points, spin-polarised): 43 s on 16 vCPUs (Intel Xeon).", "Together these used 18 vCPU-minutes."]}}